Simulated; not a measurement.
{"formula": "Zr10BSb6", "space_group": "P-31m", "property": "relaxed structure and formation energy", "method": {"name": "r²SCAN", "program": "dft", "known_error": "On compounds other than oxides and halides in our tests, it missed measured formation enthalpies by 0.06 eV per atom and volumes by 1.6% on average. Its competing phases and elements may have used any of our builds. Put on one zero, their energies agreed within 0.13 meV per atom in nine of ten, but about one magnetic run in fifty ended in another state."}, "notes": ["A learned potential took the relaxation's first steps, and DFT finished it. No distortion of lower symmetry was looked for, except any that an order of spins or orbitals brings, so the crystal may be unstable against one.", "The values with spin–orbit coupling rest on a further run, with no atom moved. All the others leave it out.", "The hull is built from a list of measured and predicted phases of these elements, in the same method. Most of those were relaxed by a learned potential and then loosely by DFT, which in a few left the potential's cell as it was.", "In our tests the cohesive energies of 22 transition metals missed by 0.4 eV per atom on average, and a compound carries its elements' errors in proportion.", "The states at the Fermi level are averaged over about 0.1 eV.", "A label such as Zr1 counts that element's sites, in the structure's order.", "The formation energy is relative to ω-Zr (lower in r²SCAN than its usual form), α-rhombohedral B and rhombohedral Sb.", "Our list of phases has no other structure of this formula, so none was compared."], "structure": {"cell": {"a": 8.464, "c": 5.802}, "sites": [["Zr", "2c", "1/3", "2/3", 0], ["Zr", "2d", "1/3", "2/3", 0.5], ["Zr", "6k", 0.238, 0, 0.2415], ["B", "1a", 0, 0, 0], ["Sb", "6k", 0.3942, 0, 0.746]], "relaxed_in": "r²SCAN", "before_relaxation": {"source": "a guess, made by putting other elements into another crystal's structure, and relaxing or resizing it with learned potentials", "space_group": "P-31m", "cell": {"a": 8.497, "c": 5.822}, "sites": [["Zr", "2c", "1/3", "2/3", 0], ["Zr", "2d", "1/3", "2/3", 0.5], ["Zr", "6k", 0.2361, 0, 0.2382], ["B", "1a", 0, 0, 0], ["Sb", "6k", 0.3934, 0, 0.7469]]}}, "values": {"formation_energy_eV_per_atom": -0.865, "energy_above_hull_meV_per_atom": 0, "cohesive_energy_eV_per_atom": 5.47, "band_gap_eV": 0.0, "states_at_fermi_level_per_eV_per_atom": 0.51, "unenhanced_sommerfeld_coefficient_mJ_per_K2_per_mol_of_atoms": 1.2, "density_g_per_cm3": 7.63, "volume_Å3_per_atom": 21.18, "magnetic_order": "none", "formation_energy_with_spin_orbit_eV_per_atom": -0.864, "band_gap_with_spin_orbit_eV": 0.0, "states_at_fermi_level_with_spin_orbit_per_eV_per_atom": 0.51, "dimensions_of_bonding": 3, "is_polar": false, "nearest_neighbours_Å": {"Zr–B": 2.45, "Zr–Zr": 2.9, "Zr–Sb": 2.91}, "neighbours": {"Zr1": "8 Zr (2 at 2.90 and 6 at 3.58 Å) and 6 Sb at 2.99 Å", "Zr2": "8 Zr (2 at 2.90 and 6 at 3.62 Å) and 6 Sb at 2.97 Å", "Zr3": "1 B at 2.45 Å, 5 Sb at 2.91 to 3.21 Å and 10 Zr at 3.45 to 3.62 Å", "B": "6 Zr at 2.45 Å [BZr₆ octahedron]", "Sb": "9 Zr at 2.91 to 3.21 Å and 2 Sb at 3.37 and 3.45 Å"}, "lowest_mixture_of_other_formulas": [{"formula": "Zr5BSb3", "space_group": "P6_3/mcm", "share_of_atoms": 0.529, "formation_energy_eV_per_atom": -0.891, "structure_is_from": "OQMD"}, {"formula": "Zr10Sb7", "space_group": "P-31m", "share_of_atoms": 0.25, "formation_energy_eV_per_atom": -0.831, "structure_is_from": "our own calculations"}, {"formula": "Zr2Sb", "space_group": "I4/mmm", "share_of_atoms": 0.221, "formation_energy_eV_per_atom": -0.745, "structure_is_from": "the Materials Project"}], "energy_above_that_mixture_meV_per_atom": -21}, "notes_on_the_results": {"notes": ["The relaxed crystal is itself among the listed phases, one built by analogy with a form of Ti₁₀BSb₆.", "No lower state came from starting with parallel or opposed spins."]}, "run_times": {"relaxation_and_ground_state": ["The learned potential PET-MAD, first guess at the structure, which DFT may not use (17 atoms): 13 s on 4 vCPUs (AMD EPYC).", "r²SCAN single point, 6 runs (17 atoms): from 13 s (96 k-points, light settings) to 30 s (96 k-points, spin-polarised, light settings) on 4 vCPUs (Intel Xeon), summing to 2.2 min.", "r²SCAN single point, 4 runs: from 12 s to 26 s (both of those: 34 atoms, 48 k-points, spin-polarised, light settings) on 16 vCPUs (AMD EPYC), summing to 72 s.", "r²SCAN relaxation (17 atoms, 175 k-points, 5 steps): 15 s on 16 vCPUs (AMD EPYC).", "r²SCAN single point with band energies (17 atoms, 175 k-points, bands at 95 k-points): 18 s on 16 vCPUs (AMD EPYC).", "r²SCAN single point with density of states (17 atoms, 80 k-points, 640-point k-mesh for the density of states): 11 s on 16 vCPUs (AMD EPYC).", "r²SCAN+SOC single point with density of states (17 atoms, 80 k-points, 640-point k-mesh for the density of states): 38 s on 16 vCPUs (AMD EPYC).", "Together these used 51 vCPU-minutes."]}}